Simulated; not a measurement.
{"formula": "SrBiAuSe3", "space_group": "P2_1/m", "property": "optical response and colour of a metal", "method": {"name": "r²SCAN+rVV10", "program": "dft", "known_error": "In our tests on 21 metals, its reflectance near 633 nm missed the measured one by 4 percentage points in the median, but by 19 to 28 in copper, TiN and AuAl₂, and in an earlier test by 38 in VN."}, "notes": ["The spectrum is that of independent particles, without local fields or spin–orbit coupling. The free electrons' damping isn't calculated, but taken as 0.1 eV. The transitions between bands are smeared by 0.1 eV, and their lifetimes, which would smooth peaks and dips, are left out.", "A reflectance is a flat surface's at normal incidence, and the colour is that of its mirror reflection in daylight. They and ε are means over polarisations. The film is free-standing and has that mean ε, and the sunlight is AM1.5G. The sphere is far smaller than the wavelength, and a value for a range is a mean over photon energy.", "The lowest plasmon is taken as the first energy at which ε₁ rises through zero with an ε₂ under 2, or under 5 if that zero is sharp. The strongest peak of energy loss can lie far higher. Over 8 eV ε₁ often grazes zero, so the plasmon can be many eV wide, and another zero could have counted. Its energy hasn't been tested against measurement."], "caution": "The crystal's structure or ground state is in some doubt; see the notes after the results.", "values": {"unscreened_plasma_energy_of_free_electrons_eV": 1.52, "least_unscreened_plasma_energy_over_polarisations_eV": 0.13, "polarisation_of_plasmon_and_onset": "in the direction in which the crystal conducts best", "lowest_plasmon_eV": 14.99, "interband_onset_eV": null, "reflectance_percent": {"450 nm": 40, "550 nm": 36, "633 nm": 34, "650 nm": 33}, "permittivity_at_633_nm": {"ε1": 13, "ε2": 4.1}, "interband_ε2": {"0.5 eV": 27, "0.75 eV": 4.8, "1 eV": 2.3, "1.25 eV": 2.2, "1.5 eV": 3.2, "2 eV": 4.4, "3 eV": 13, "5 eV": 7.6}, "colour_CIELAB": {"L*": 66, "a*": 0, "b*": -5, "C*": 5}, "sunlight_absorbed_by_an_opaque_piece_percent": 66, "daylight_through_a_10_nm_film_percent": 45, "width_of_hyperbolic_range_eV": 0.0, "absorption_of_a_small_sphere_in_water_um2_per_um3": {"400 to 700 nm": 5.3, "700 to 1350 nm": 2.6}, "mean_interband_ε2_from_800_to_2500_nm": 5.6}, "structure": {"cell": {"a": 8.327, "b": 4.065, "c": 10.296, "beta": 116.72}, "sites": [["Sr", "2e", 0.2655, 0.25, 0.2471], ["Bi", "2e", 0.7377, 0.25, 0.1586], ["Au", "2e", 0.1091, 0.25, 0.5021], ["Se", "2e", 0.0604, 0.25, 0.8937], ["Se", "2e", 0.5398, 0.25, 0.8624], ["Se", "2e", 0.6948, 0.25, 0.4924]], "relaxed_in": "r²SCAN+rVV10", "starting_structure": "a calculated one from the Alexandria database"}, "ground_state": {"method": "r²SCAN+rVV10", "program": "dft", "energy_above_hull_meV_per_atom": 68, "magnetic_order": "none"}, "notes_on_the_results": {"notes": ["The free electrons' plasma energy is 1.52 eV (2.1 along b, 1.5 along a and 0.1 perpendicular to the ab plane). The plasmon is given for light polarised in the direction in which the crystal conducts best. That polarisation's ε₁ first rises through zero at 0.30 eV, but with an ε₂ of 26 that is too damped to count as a plasmon. The lowest zero that is sharp, or has little loss, is the plasmon at 14.99 eV.", "Up to 8 eV, the mean ε₂ of the transitions between bands has local peaks of 28 at 0.5 eV and 17 at 3.9 eV. For light polarised in the direction in which the crystal conducts best, the ε₂ of the transitions between bands is already over 1 at 0.3 eV, the lowest energy that is looked at, so no onset is given. A clear window, in which it stays under 1 just above the plasmon, is looked for only where the plasmon lies under 5 eV.", "At 633 nm, depending on the polarisation, the reflectance runs from 32 to 35%, a contrast of 3 points.", "Between 0.5 and 5 eV, a small sphere of it in water absorbs with its most prominent peak at 0.88 eV, where its cross-section for each volume is 6.5 μm² per μm³ and ε is −2.2 + 5.7i for the polarisation that absorbs most. By 5 eV that cross-section has risen further, to 60. The sphere's plasmon needs ε₁ near −3.5 and a small ε₂.", "From 4.62 eV to 6.05 eV, ε₁ is negative for one polarisation and positive for another, and that is the widest of several such stretches. But to count as hyperbolic it has to be larger in size than ε₂ in both, and no such range is 0.05 eV wide. Within that stretch it comes nearest at 5.08 eV, where ε is −2.3 + 7.4i at 3° from a and 2.1 + 7.0i nearly perpendicular to the ab plane.", "The remaining notes are on the crystal's structure and ground state.", "The crystal's relaxation moved far from the starting structure."]}, "run_times": {"this_property": ["r²SCAN+rVV10 single point with independent-particle optics (12 atoms, 216 k-points, 108-point k-mesh for the optics, 189 bands, k·p interpolation between the k-points): 53 s on 16 vCPUs (AMD EPYC)."]}}